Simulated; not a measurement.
{"formula": "PdSn2", "space_group": "I4_1/acd", "property": "optical response and colour of a metal", "method": {"name": "r²SCAN", "program": "dft", "known_error": "In our tests on 21 metals, its reflectance near 633 nm missed the measured one by 4 percentage points in the median, but by 19 to 28 in copper, TiN and AuAl₂, and in an earlier test by 38 in VN."}, "notes": ["The spectrum is that of independent particles, without local fields or spin–orbit coupling. The free electrons' damping isn't calculated, but taken as 0.1 eV. The transitions between bands are smeared by 0.1 eV, and their lifetimes, which would smooth peaks and dips, are left out.", "A reflectance is a flat surface's at normal incidence, and the colour is that of its mirror reflection in daylight. They and ε are means over polarisations. The film is free-standing and has that mean ε, and the sunlight is AM1.5G. The sphere is far smaller than the wavelength, and a value for a range is a mean over photon energy.", "The lowest plasmon is taken as the first energy at which ε₁ rises through zero with an ε₂ under 2, or under 5 if that zero is sharp. The strongest peak of energy loss can lie far higher. Over 8 eV ε₁ often grazes zero, so the plasmon can be many eV wide, and another zero could have counted. Its energy hasn't been tested against measurement.", "The remaining notes are on the crystal's structure and ground state.", "A real form can lie above another if it is made at high pressure or temperature. DFT can also misrank two forms, as r²SCAN puts rutile above anatase, and hcp Co above bcc."], "values": {"unscreened_plasma_energy_of_free_electrons_eV": 4.98, "least_unscreened_plasma_energy_over_polarisations_eV": 3.72, "polarisation_of_plasmon_and_onset": "across c", "lowest_plasmon_eV": 13.82, "interband_onset_eV": null, "reflectance_percent": {"450 nm": 66, "550 nm": 66, "633 nm": 63, "650 nm": 63}, "permittivity_at_633_nm": {"ε1": -2.9, "ε2": 31}, "interband_ε2": {"0.5 eV": 56, "0.75 eV": 44, "1 eV": 40, "1.25 eV": 31, "1.5 eV": 31, "2 eV": 31, "3 eV": 14, "5 eV": 7.3}, "plasmonic_quality_−ε1/ε2_at_633_nm": 0.09, "colour_CIELAB": {"L*": 85, "a*": -3, "b*": -1, "C*": 3}, "sunlight_absorbed_by_an_opaque_piece_percent": 34, "daylight_through_a_10_nm_film_percent": 13, "width_of_hyperbolic_range_eV": 0.0, "absorption_of_a_small_sphere_in_water_um2_per_um3": {"400 to 700 nm": 11, "700 to 1350 nm": 4.1}, "mean_interband_ε2_from_800_to_2500_nm": 39}, "structure": {"origin_choice": 2, "cell": {"a": 6.532, "c": 24.562}, "sites": [["Pd", "16d", 0, 0.25, 0.3166], ["Sn", "16e", 0.2509, 0, 0.25], ["Sn", "16f", 0.1589, 0.4089, 0.125]], "relaxed_in": "r²SCAN", "starting_structure": "a measured one from the Crystallography Open Database"}, "ground_state": {"method": "r²SCAN", "program": "dft", "energy_above_hull_meV_per_atom": 7, "magnetic_order": "none"}, "notes_on_the_results": {"notes": ["The free electrons' plasma energy is 4.98 eV (5.5 across c and 3.7 along c). The plasmon is given for light polarised across c, where the crystal conducts best. With the transitions between bands, the lowest plasmon lies at 13.82 eV, where that polarisation's ε₁ rises through zero and ε₂, with the free electrons' part, is 0.71.", "For light polarised across c, the ε₂ of the transitions between bands is already over 1 at 0.3 eV, the lowest energy that is looked at, so no onset is given. A clear window, in which it stays under 1 just above the plasmon, is looked for only where the plasmon lies under 5 eV.", "At 633 nm, by axis, ε is −5.9 + 30i across c and 3.1 + 35i along c. Depending on the polarisation, it reflects 63% across c and 61% along c, a contrast of 3 points by the unrounded values.", "The absorption of a small sphere of it in water has no strong, clear peak between 0.5 and 5 eV, but rises to 73 μm² per μm³ by 5 eV. The sphere's plasmon needs ε₁ near −3.5 and a small ε₂.", "From 0.85 eV to 2.09 eV, ε₁ is negative for one polarisation and positive for another. But to count as hyperbolic it has to be larger in size than ε₂ in both, and no such range is 0.05 eV wide. Within that stretch it comes nearest at 1.64 eV, where ε is −6.4 + 32i across c and 11 + 31i along c.", "The remaining notes are on the crystal's structure and ground state.", "The crystal lies 7 meV per atom above another structure of this formula, one built by analogy with a form of PtSn₂, in space group Fm-3m."]}, "run_times": {"this_property": ["r²SCAN single point with independent-particle optics (24 atoms, 147 k-points, 188 empty bands): 34 min on 16 vCPUs (AMD EPYC)."]}}